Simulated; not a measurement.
{"formula": "CrNpF6", "space_group": "C2/m", "property": "relaxed structure and formation energy", "method": {"name": "r²SCAN+U (U = 1 eV on Cr and 1 eV on Np)", "program": "dft", "known_error": "On 18 oxides and halides of Np and Pu in our tests, each left out of the fit of its elements' energies, it missed measured formation enthalpies by 0.04 eV per atom on average, but, partly against estimated enthalpies, it put some halides 0.05 to 0.27 too low."}, "notes": ["The values with spin–orbit coupling rest on a further run, with no atom moved and the spins started along c. All the others leave it out.", "The hull is built from a list of measured and predicted phases of these elements, in the same method. Most of those were relaxed by a learned potential and then loosely by DFT, which in a few left the potential's cell as it was.", "The energies of the metals with a U, and of O₂, F₂ and Cl₂, each have a shift that is fitted to measured formation enthalpies.", "In our tests on fluorides of Cr and Co, the method favoured the metal's higher valence by about 0.2 eV per metal atom, which bears on the energy above the hull.", "In our tests on halides, partly against estimated enthalpies, the method favoured trivalent Np too much, by up to 0.25 eV per atom, which bears on the energy above the hull.", "A label such as F1 counts that element's sites, in the structure's order.", "The formation energy is relative to Cr's fitted energy, Np's fitted energy and F₂'s fitted energy.", "Our list of phases has no other structure of this formula, so none was compared.", "The moments on neptunium are the spins alone, without the orbital moment, which opposes the spin and is usually as large or larger. The real moments on neptunium, and their order, may be quite different, or they may vanish.", "Neptunium has no stable isotope, so this crystal is radioactive.", "Its gap is called direct or indirect in the zone of the magnetic cell, which is twice as large as the crystal's primitive cell and folds its bands.", "The formation energy isn't corrected for spin–orbit coupling.", "In our tests on five chlorides and bromides, the gap in r²SCAN with a U was up to 1.5 eV too narrow. We have tested no fluoride, whose gap may be several eV too narrow.", "With spin–orbit coupling a gap in r²SCAN+U is usually too narrow, so it needn't be nearer the real one than the gap without.", "r²SCAN+U can choose the wrong magnetic order, or give one to a crystal that really has none."], "caution": "Some of these results are doubtful; see the notes after them.", "values": {"formation_energy_eV_per_atom": -3.528, "energy_above_hull_meV_per_atom": 99, "band_gap_eV": 1.65, "gap_is_direct": true, "least_direct_gap_eV": 1.65, "density_g_per_cm3": 5.09, "volume_Å3_per_atom": 16.44, "magnetic_order": "antiferromagnetic", "kind_of_order_is_decided_in_this_method": true, "net_moment_μB_per_formula_unit": 0.0, "band_gap_with_spin_orbit_eV": 1.37, "dimensions_of_bonding": 3, "is_polar": false, "nearest_neighbours_Å": {"Cr–F": 1.91, "Np–F": 2.32}, "neighbours": {"Cr": "6 F at 1.91 Å [CrF₆ octahedron]", "Np": "6 F (4 at 2.32 and 2 at 2.33 Å) [NpF₆ octahedron, angles 84 to 96°]", "F1": "1 Cr at 1.91 Å and 1 Np at 2.33 Å", "F2": "1 Cr at 1.91 Å and 1 Np at 2.32 Å"}, "shortest_distances_of_other_pairs_Å": {"Cr–Np": 3.91}, "lowest_mixture_of_other_formulas": [{"formula": "CrF3", "space_group": "R-3c", "share_of_atoms": 0.5, "formation_energy_eV_per_atom": -3.044, "structure_is_from": "the Materials Project"}, {"formula": "NpF3", "space_group": "P6_3cm", "share_of_atoms": 0.5, "formation_energy_eV_per_atom": -4.209, "structure_is_by_analogy": true}], "energy_above_that_mixture_meV_per_atom": 99}, "structure": {"cell": {"a": 10.106, "b": 5.934, "c": 5.702, "beta": 129.72}, "sites": [["Cr", "2a", 0, 0, 0], ["Np", "2d", 0, 0.5, 0.5], ["F", "4i", 0.2314, 0, 0.376], ["F", "8j", 0.0634, 0.2268, 0.8491]], "relaxed_in": "r²SCAN+U (U = 1 eV on Cr and 1 eV on Np)", "before_relaxation": {"source": "a calculated one from the Alexandria database", "space_group": "C2/m", "cell": {"a": 10.213, "b": 6.021, "c": 5.793, "beta": 123.4}, "sites": [["Cr", "2a", 0, 0, 0], ["Np", "2d", 0, 0.5, 0.5], ["F", "4i", 0.2553, 0, 0.3441], ["F", "8j", 0.0426, 0.2395, 0.8026]]}}, "notes_on_the_results": {"notes": ["DFT reaches this structure both by itself and after a learned potential has taken the relaxation's first steps. No distortion of lower symmetry was looked for, except any that an order of spins or orbitals brings, so the crystal may be unstable against one.", "Through its 6 F, Cr shares corners with 6 Np. Through its 6 F, Np shares corners with 6 Cr.", "Occupations of the d and f shells' natural orbitals, out of 1 for each spin, with U = 1 eV on Cr and 1 eV on Np: Cr, majority 0.97 × 3, 0.25, 0.24 and minority 0.19 × 2, 0.08 × 3; Np, majority 1.00 × 2, 0.99, 0.98, 0.04, 0.03, 0.01 and minority 0.04, 0.03 × 2, 0.01 × 3, 0.00. These 5f orbitals are found without spin–orbit coupling, which would mix them, so the real states are combinations of them.", "The electrons with a U may settle in several states, and this is the lowest that a search found in this cell."]}, "run_times": {"relaxation_and_ground_state": ["The learned potential PET-OMat, first guess at the structure, which DFT may not use (8 atoms): 13 s on 4 vCPUs (Intel Xeon).", "r²SCAN+U single point, 32 runs (spin-polarised): from 15 s (8 atoms, 84 k-points, light settings) to 2.1 min (16 atoms, 36 k-points, light settings) on 4 vCPUs (Intel Xeon), summing to 30 min.", "r²SCAN+U single point, 11 runs (spin-polarised): from 8 s (16 atoms, 40 k-points, light settings) to 2.0 min (16 atoms, 144 k-points) on 16 vCPUs, summing to 7.5 min.", "r²SCAN+U search for the lowest filling of the orbitals, 4 runs (spin-polarised, light settings): from 20 s to 95 s (both of those: 8 atoms, 16 k-points) on 4 vCPUs (Intel Xeon), summing to 3.4 min.", "r²SCAN+U relaxation, 5 runs (spin-polarised): from 33 s (8 atoms, 4×4×4 k-mesh, 8 steps) to 5.7 min (8 atoms, 5×5×5 k-mesh, 20 steps) on 16 vCPUs, summing to 11 min.", "r²SCAN+U single point with band energies, 2 runs (16 atoms, 168 k-points, spin-polarised): 27 s (bands at 96 k-points) and 88 s (bands at 25 k-points) on 16 vCPUs.", "r²SCAN+U single point with band energies (16 atoms, 24 k-points, bands at 9 k-points, spin-polarised): 40 s on 4 vCPUs (Intel Xeon).", "r²SCAN+U+SOC single point with band energies, 2 runs (16 atoms, 24 k-points): 2.3 min (bands at 9 k-points) and 3.7 min (with a search for the band edges over many further k-points) on 16 vCPUs.", "Together these used 9.3 vCPU-hours."]}}